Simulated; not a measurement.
{"formula": "Sc3Rh2In3", "space_group": "P-62m", "property": "optical response and colour of a metal", "method": {"name": "r²SCAN", "program": "dft", "known_error": "In our tests on 21 metals, its reflectance near 633 nm missed the measured one by 4 percentage points in the median, but by 19 to 28 in copper, TiN and AuAl₂, and in an earlier test by 38 in VN."}, "notes": ["The spectrum is that of independent particles, without local fields or spin–orbit coupling. The free electrons' damping isn't calculated, but taken as 0.1 eV. The transitions between bands are smeared by 0.1 eV, and their lifetimes, which would smooth peaks and dips, are left out.", "A reflectance is a flat surface's at normal incidence, and the colour is that of its mirror reflection in daylight. They and ε are means over polarisations. The film is free-standing and has that mean ε, and the sunlight is AM1.5G. The sphere is far smaller than the wavelength, and a value for a range is a mean over photon energy.", "The lowest plasmon is taken as the first energy at which ε₁ rises through zero with an ε₂ under 2, or under 5 if that zero is sharp. The strongest peak of energy loss can lie far higher. Over 8 eV ε₁ often grazes zero, so the plasmon can be many eV wide, and another zero could have counted. Its energy hasn't been tested against measurement."], "structure": {"cell": {"a": 7.398, "c": 3.333}, "sites": [["Sc", "3f", 0.4221, 0, 0], ["Rh", "2d", "1/3", "2/3", 0.5], ["In", "3g", 0.7645, 0, 0.5]], "relaxed_in": "r²SCAN", "starting_structure": "a calculated one, made by putting other elements into a structure from the Materials Project or the Crystallography Open Database and relaxing it with the learned potential PET-OMat"}, "values": {"unscreened_plasma_energy_of_free_electrons_eV": 4.31, "least_unscreened_plasma_energy_over_polarisations_eV": 3.73, "polarisation_of_plasmon_and_onset": "along c", "lowest_plasmon_eV": 12.5, "interband_onset_eV": null, "reflectance_percent": {"450 nm": 48, "550 nm": 52, "633 nm": 55, "650 nm": 58}, "permittivity_at_633_nm": {"ε1": -4.0, "ε2": 14}, "interband_ε2": {"0.5 eV": 103, "0.75 eV": 67, "1 eV": 39, "1.25 eV": 28, "1.5 eV": 20, "2 eV": 14, "3 eV": 14, "5 eV": 7.6}, "plasmonic_quality_−ε1/ε2_at_633_nm": 0.28, "colour_CIELAB": {"L*": 77, "a*": 1, "b*": 4, "C*": 4}, "sunlight_absorbed_by_an_opaque_piece_percent": 37, "daylight_through_a_10_nm_film_percent": 29, "width_of_hyperbolic_range_eV": 0.0, "absorption_of_a_small_sphere_in_water_um2_per_um3": {"400 to 700 nm": 18, "700 to 1350 nm": 4.8}, "mean_interband_ε2_from_800_to_2500_nm": 47}, "ground_state": {"method": "r²SCAN", "program": "dft", "energy_above_hull_meV_per_atom": 22, "magnetic_order": "none"}, "notes_on_the_results": {"notes": ["The free electrons' plasma energy is 4.31 eV (3.7 across c and 5.3 along c). The plasmon is given for light polarised along c, where the crystal conducts best. That polarisation's ε₁ first rises through zero at 2.56 eV, but with an ε₂ of 10 that is too damped to count as a plasmon. The lowest zero that is sharp, or has little loss, is the plasmon at 12.50 eV.", "For light polarised along c, the ε₂ of the transitions between bands is already over 1 at 0.3 eV, the lowest energy that is looked at, so no onset is given. A clear window, in which it stays under 1 just above the plasmon, is looked for only where the plasmon lies under 5 eV.", "The absorption of a small sphere of it in water has no strong, clear peak between 0.5 and 5 eV, but rises to 69 μm² per μm³ by 5 eV. The sphere's plasmon needs ε₁ near −3.5 and a small ε₂.", "From 3.20 eV to 3.62 eV, ε₁ is negative for one polarisation and positive for another, and that is the widest of several such stretches. But to count as hyperbolic it has to be larger in size than ε₂ in both, and no such range is 0.05 eV wide. Within that stretch it comes nearest at 3.44 eV, where ε is −1.8 + 11i across c and 1.3 + 13i along c."]}, "run_times": {"this_property": ["r²SCAN single point with independent-particle optics (8 atoms, 468 k-points, 126 bands, k·p interpolation between the k-points): 84 s on 4 vCPUs (AMD EPYC)."]}}